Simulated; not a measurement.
{"formula": "Na3La2CeS6", "space_group": "C2/m", "property": "refractive index and optical absorption", "method": {"name": "r²SCAN+rVV10 by independent particles, moved to HSE06's gap, without excitons, local fields, phonons or spin–orbit coupling", "program": "dft", "known_error": "We have no test on magnets, and in our tests on 54 other crystals with direct gaps over 1.2 eV, it missed the refractive index measured below the gap by 3% on average."}, "notes": ["Spin–orbit coupling, which is left out, splits a partly filled f shell, and may change the gap and this spectrum markedly.", "The onsets share the error of HSE06's gap. We have no test on such magnets, and in our tests on 44 magnetic insulators of 3d metals HSE06 missed the measured gap by 0.7 eV on average.", "Coordinates of k are in the reciprocal axes of the conventional cell.", "The remaining notes are on the crystal's structure and ground state.", "r²SCAN leaves the 4f electron of trivalent Ce at the Fermi level, which can make an insulator a metal. A partly filled 4f shell has several states in r²SCAN, and a calculation can end in one that is up to 0.1 eV per atom above the lowest.", "r²SCAN+rVV10 can choose the wrong magnetic order, or give one to a crystal that really has none."], "caution": "Some of these results are doubtful; see the notes after them.", "structure": {"cell": {"a": 7.258, "b": 12.572, "c": 6.983, "beta": 110.27}, "sites": [["Na", "2a", 0, 0, 0], ["Na", "4g", 0, 0.3341, 0], ["La", "4h", 0, 0.1667, 0.5], ["Ce", "2d", 0, 0.5, 0.5], ["S", "4i", 0.249, 0, 0.7379], ["S", "8j", 0.2448, 0.3348, 0.7388]], "relaxed_in": "r²SCAN+rVV10", "starting_structure": "a calculated one from the Alexandria database"}, "values": {"refractive_index_at_long_wavelengths": 2.07, "electronic_permittivity": 4.28, "refractive_index_at_589_nm": 2.13, "refractive_index_at_589_nm_by_polarisation": {"perpendicular to the ab plane": 2.05, "along a": 2.17, "along b": 2.17}, "birefringence_at_long_wavelengths": 0.104, "birefringence_at_589_nm": 0.118, "abbe_number": 24, "onset_of_direct_absorption_at_1_per_μm_eV": 3.05, "onset_above_band_gap_eV": 0.14, "onset_of_direct_absorption_at_10_per_μm_eV": 5.34, "direct_absorption_at_589_nm_per_μm": 0, "efficiency_of_an_ideal_solar_cell_0.5_μm_thick_by_direct_absorption_percent": 3.2}, "ground_state": {"method": "r²SCAN+rVV10", "program": "dft", "energy_above_hull_meV_per_atom": 0, "magnetic_order": "ferromagnetic", "kind_of_order_is_decided_in_this_method": false}, "notes_on_the_results": {"notes": ["Every transition is moved up by 2.09 eV, which makes the least direct gap 2.91 eV, as in HSE06. That is also its band gap.", "The transition across r²SCAN+rVV10's least direct gap, at the zone-boundary point k = (0, 1, 0), is weak: its Kane energy 2|p|²/m is 0.02 eV, as a mean over polarisations. The first transition at that point whose mean Kane energy is 1 eV or more lies 2.47 eV higher.", "Some polarisation reaches 1 per μm at 3.02 eV, but from 4.32 to 5.22 eV none does, and only at 5.25 eV do they all. The first polarisation lies along b and the last along a, 90° apart. In between, the strongest absorption falls back to 0.05 per μm, at 4.98 eV.", "Up to 10 eV, the mean ε₂, smoothed by 0.1 eV, has peaks of 0.20 at 3.1 eV, 6.2 at 6.1 eV, 5.9 at 6.8 eV and 8.4 at 8.7 eV.", "Sunlight (AM1.5G) offers 2.4 mA/cm² above the band gap of 2.91 eV, of which a film 500 nm thick on a mirror, with no reflection at its front, absorbs 1.3. With only the radiative loss of a perfect absorber with that gap, a film's efficiency would be 3.2%. That is as uncertain as the absorption near the edge.", "The shift exceeds the gap that it corrects, so the strength of the absorption near the edge is uncertain. Where that absorption is strong, the index is uncertain too, even at long wavelengths. In a magnet one shift for all transitions is crude, and those within an ion's own shell, which colour many such crystals, are missing. r²SCAN+rVV10 misplaces the f levels of La and Ce, so the transitions from or to them are unreliable.", "A weaker band lies below the main absorption, and the onset at 1 per μm may be either's.", "The remaining notes are on the crystal's structure and ground state.", "The magnetic order is undecided, since the lowest states are too close to rank with confidence.", "Beside the open 4f shell of trivalent Ce, the gap in r²SCAN+rVV10 usually opens at the 4f levels, and one of this size was typically a third of HSE06's in our tests."]}, "run_times": {"this_property": ["HSE06 single point with band energies (12 atoms, 3×3×3 k-mesh, bands at 7 k-points, spin-polarised): 5.0 min on 16 vCPUs (AMD EPYC).", "r²SCAN+rVV10 single point with independent-particle optics, 2 runs (12 atoms, 150 k-points, spin-polarised): 34 s (1 k-point for the optics, 55 empty bands) and 17 min (91 empty bands, k·p interpolation between the k-points) on 16 vCPUs (AMD EPYC).", "Together these used 6.0 vCPU-hours."]}}